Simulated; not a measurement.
{"material": "Cu(111) on ZnO(10−10) (wurtzite structure)", "family": "metal films on oxides and halides", "design": {"metal": "Cu(111)", "substrate": "ZnO(10-10)"}, "interface": "Cu(111) on ZnO(10−10) (wurtzite structure)", "metal_structure": "fcc", "model": "A clean film on a clean face, at 0 K. It is strained to a common cell with at least six of its atoms to a layer, and never to a smaller one or a multiple of that, even where the two lattices match, so it usually meets the face at many different sites. The work of adhesion is the work to part them, or twice the metal's surface energy if that is less. The contact angle follows from it by the Young–Dupré equation.", "method": "r²SCAN+rVV10 with PAW at 450 eV, in the DFT code. The learned potential PET-MAD searched for the face's reconstruction and the film's placing, and DFT relaxed the lowest that it found, with the ceramic's lower half held and the film's outer layers rigid. There is no dipole correction. Each material's crystal and surface energy, and an insulator's band edges, were calculated once beforehand, and aren't among this design's timed runs.", "check_against_measurements": {"summary": "The work of adhesion was compared with published wetting, mostly read at second hand (Harding 1970, Ogino 1973, Li 1992, Gladkikh 2015, and others). Nearly all is of liquid drops, whose works were divided by 0.78, the median ratio of the liquids' measured tensions to the calculated surface energies. On 46 pairs, changes were 0.73 J/m² off, against 0.84 for predicting none, but changes of substrate alone were no better than predicting none, and Fe, Co and Ni on silica came out about 1 J/m² too low. So the least change is supported only for a change of metal. A single contact angle, fitted to all pairs, does better, at 0.60. Pairs that reacted in the laboratory were left out, though some are allowed here, such as Ti on MgO. The angle was not scored, and the height and the barrier are unchecked. Three pairs that were found later, on Y₂O₃ and BaTiO₃, were missed by 0.4 to 0.6 J/m², and leave those figures nearly as they are. Only 16 of the listed crystals were compared, so the rest are unchecked, as are films of Sb, Bi and compounds.", "properties": {"work of adhesion": {"bar": "missed, with an error in a change of 0.73 J/m² where at most 0.45 was allowed, and 73% of signs right where 80% were needed", "least_change_taken_as_resolved": "0.8 J/m²"}}, "failed": {"a work of adhesion's change between two substrates": "an error in a change of 0.68 J/m², against a bar of 0.45 and 0.60 for predicting no change"}}, "warnings": ["A barrier below about 1 eV may be no barrier at all, since r²SCAN's Fermi level stops near its own conduction edge, which lies up to 0.8 eV below HSE06's."], "work_of_adhesion_J_per_m2": 1.6, "work_to_part_J_per_m2": 1.6, "work_to_part_before_sides_relax_J_per_m2": 2.08, "work_to_part_by_PET_MAD_J_per_m2": 1.25, "given_back_as_sides_relax_J_per_m2": {"film": 0.1, "ceramic": 0.38}, "contact_angle_degrees": 98, "metal_surface_energy_J_per_m2": 1.85, "ceramic_surface_energy_mean_of_both_faces_J_per_m2": 1.3, "first_layer_above_highest_ceramic_atom_angstrom": 2.05, "first_layer_to_nearest_ceramic_atom": {"Cu–Zn": {"least_angstrom": 2.37, "mean_angstrom": 2.71, "film_atoms": 12, "film_atoms_near_the_least": 7, "near_means_within_angstrom": 0.35}, "Cu–O": {"least_angstrom": 2.08, "mean_angstrom": 2.69, "film_atoms": 12, "film_atoms_near_the_least": 4, "near_means_within_angstrom": 0.35}}, "in_the_top_angstrom_of_a_cell_of_the_bare_face": "2 O and 2 Zn", "area_angstrom2": 67.0, "film_principal_strains": [0.0317, -0.014], "angle_as_laid_between_film_shortest_in_plane_bond_and_face_shortest_repeat_degrees": 31.1, "k_mesh": [5, 2, 1], "electron_barrier_with_HSE06_edges_eV": 0.3, "ceramic_HSE06_gap_on_its_mesh_eV": 2.56, "barrier_range_over_the_middle_atoms_eV": 0.44, "barrier_definition": "The bulk's HSE06 conduction edge, lined up on the electrostatic potential at the slab's middle atoms, less the slab's r²SCAN+rVV10 Fermi level. The range is the span of those atoms' line-ups. That span is between single sites of a thin, relaxed slab, and isn't the mean's error. In 173 test designs the innermost atoms alone moved the mean by at most about 0.25 eV.", "bulk_HSE06_and_r2SCAN_edges_seconds_on_16_CPUs": 14, "structure_relaxed_by_PET_MAD": {"cell_angstrom": [[0.0, 5.195, 0.0], [-12.901, 0.0, 0.0], [0.0, 0.0, 25.771]], "elements": ["Zn", "Zn", "Zn", "Zn", "O", "O", "O", "O", "Zn", "Zn", "Zn", "Zn", "O", "O", "O", "O", "Zn", "Zn", "Zn", "Zn", "O", "O", "O", "O", "Zn", "Zn", "Zn", "Zn", "O", "O", "O", "O", "Zn", "Zn", "Zn", "Zn", "O", "O", "O", "O", "Zn", "Zn", "Zn", "Zn", "O", "O", "O", "O", "Cu", "Cu", "Cu", "Cu", "Cu", "Cu", "Cu", "Cu", "Cu", "Cu", "Cu", "Cu", "Cu", "Cu", "Cu", "Cu", "Cu", "Cu", "Cu", "Cu", "Cu", "Cu", "Cu", "Cu", "Cu", "Cu", "Cu", "Cu", "Cu", "Cu", "Cu", "Cu", "Cu", "Cu", "Cu", "Cu", "Cu", "Cu", "Cu", "Cu", "Cu", "Cu", "Cu", "Cu", "Cu", "Cu", "Cu", "Cu"], "positions_angstrom": [[-6.453, 0.166, 5.77], [-3.228, 0.166, 5.77], [-0.003, 0.166, 5.77], [-9.678, 0.166, 5.77], [-6.45, 1.986, 5.5], [-3.225, 1.986, 5.5], [-12.9, 1.986, 5.5], [-9.675, 1.986, 5.5], [-8.062, 2.583, 6.318], [-4.837, 2.583, 6.318], [-1.612, 2.583, 6.318], [-11.287, 2.583, 6.318], [-8.066, 4.55, 6.381], [-4.84, 4.55, 6.381], [-1.615, 4.55, 6.381], [-11.291, 4.55, 6.381], [-8.063, 0.002, 8.28], [-4.838, 0.002, 8.28], [-1.613, 0.002, 8.28], [-11.288, 0.002, 8.28], [-8.063, 1.973, 8.28], [-4.838, 1.973, 8.28], [-1.613, 1.973, 8.28], [-11.288, 1.973, 8.28], [-6.45, 2.591, 9.17], [-3.228, 2.599, 9.168], [0.001, 2.614, 9.146], [-9.674, 2.597, 9.174], [-6.449, 4.57, 9.223], [-3.224, 4.579, 9.215], [0.0, 4.592, 9.233], [-9.678, 4.577, 9.214], [-6.455, 5.142, 11.118], [-3.247, 5.204, 11.083], [-0.0, 5.224, 11.106], [-9.674, 5.197, 11.085], [-6.45, 1.929, 11.043], [-3.226, 1.987, 11.057], [-0.003, 2.008, 11.035], [-9.695, 1.981, 11.062], [-8.051, 2.528, 12.0], [-4.858, 2.537, 12.011], [-1.605, 2.624, 11.963], [-11.315, 2.618, 11.986], [-8.09, 4.515, 12.017], [-4.82, 4.531, 12.048], [-1.626, 4.633, 12.056], [-11.286, 4.63, 12.083], [-14.994, 2.768, 14.294], [-14.905, 5.39, 13.941], [-17.161, 4.13, 14.02], [-19.272, 2.747, 14.173], [-17.084, 6.709, 14.195], [-19.256, 5.464, 14.124], [-21.371, 4.144, 14.008], [-23.512, 2.77, 14.278], [-21.427, 6.71, 14.214], [-23.633, 5.397, 13.959], [-12.803, 4.044, 14.126], [-12.814, 6.771, 14.117], [-13.465, 2.812, 16.208], [-13.488, 5.396, 16.122], [-15.654, 4.146, 16.143], [-17.761, 2.832, 16.169], [-15.62, 6.648, 16.194], [-17.79, 5.387, 16.165], [-19.934, 4.119, 16.147], [-22.05, 2.839, 16.2], [-19.924, 6.689, 16.205], [-22.108, 5.369, 16.122], [-24.238, 4.125, 16.173], [-24.225, 6.659, 16.173], [-11.984, 2.806, 18.215], [-11.984, 5.404, 18.215], [-14.134, 4.105, 18.215], [-16.285, 2.806, 18.215], [-14.134, 6.703, 18.215], [-16.285, 5.404, 18.215], [-18.435, 4.105, 18.215], [-20.585, 2.806, 18.215], [-18.435, 6.703, 18.215], [-20.585, 5.404, 18.215], [-22.735, 4.105, 18.215], [-22.735, 6.703, 18.215], [-14.851, 2.806, 20.271], [-14.851, 5.404, 20.271], [-17.001, 4.105, 20.271], [-19.152, 2.806, 20.271], [-17.001, 6.703, 20.271], [-19.152, 5.404, 20.271], [-21.302, 4.105, 20.271], [-23.452, 2.806, 20.271], [-21.302, 6.703, 20.271], [-23.452, 5.404, 20.271], [-12.701, 4.105, 20.271], [-12.701, 6.703, 20.271]]}, "structure_relaxed_by_DFT": {"cell_angstrom": [[0.0, 5.195, 0.0], [-12.901, 0.0, 0.0], [0.0, 0.0, 25.771]], "elements": ["Zn", "Zn", "Zn", "Zn", "O", "O", "O", "O", "Zn", "Zn", "Zn", "Zn", "O", "O", "O", "O", "Zn", "Zn", "Zn", "Zn", "O", "O", "O", "O", "Zn", "Zn", "Zn", "Zn", "O", "O", "O", "O", "Zn", "Zn", "Zn", "Zn", "O", "O", "O", "O", "Zn", "Zn", "Zn", "Zn", "O", "O", "O", "O", "Cu", "Cu", "Cu", "Cu", "Cu", "Cu", "Cu", "Cu", "Cu", "Cu", "Cu", "Cu", "Cu", "Cu", "Cu", "Cu", "Cu", "Cu", "Cu", "Cu", "Cu", "Cu", "Cu", "Cu", "Cu", "Cu", "Cu", "Cu", "Cu", "Cu", "Cu", "Cu", "Cu", "Cu", "Cu", "Cu", "Cu", "Cu", "Cu", "Cu", "Cu", "Cu", "Cu", "Cu", "Cu", "Cu", "Cu", "Cu"], "positions_angstrom": [[-6.453, 0.166, 5.77], [-3.228, 0.166, 5.77], [-0.003, 0.166, 5.77], [-9.678, 0.166, 5.77], [-6.45, 1.986, 5.5], [-3.225, 1.986, 5.5], [-12.9, 1.986, 5.5], [-9.675, 1.986, 5.5], [-8.062, 2.583, 6.318], [-4.837, 2.583, 6.318], [-1.612, 2.583, 6.318], [-11.287, 2.583, 6.318], [-8.066, 4.55, 6.381], [-4.84, 4.55, 6.381], [-1.615, 4.55, 6.381], [-11.291, 4.55, 6.381], [-8.063, 0.002, 8.28], [-4.838, 0.002, 8.28], [-1.613, 0.002, 8.28], [-11.288, 0.002, 8.28], [-8.063, 1.973, 8.28], [-4.838, 1.973, 8.28], [-1.613, 1.973, 8.28], [-11.288, 1.973, 8.28], [-6.45, 2.588, 9.177], [-3.228, 2.594, 9.179], [0.001, 2.608, 9.149], [-9.674, 2.59, 9.184], [-6.45, 4.565, 9.204], [-3.223, 4.572, 9.193], [0.0, 4.584, 9.208], [-9.679, 4.57, 9.195], [-6.443, 5.13, 11.119], [-3.231, 5.19, 11.079], [0.01, 5.209, 11.096], [-9.67, 5.181, 11.084], [-6.441, 1.911, 11.026], [-3.211, 1.969, 11.048], [0.008, 1.985, 11.012], [-9.688, 1.961, 11.052], [-8.041, 2.509, 11.992], [-4.848, 2.514, 12.006], [-1.582, 2.6, 11.962], [-11.311, 2.585, 11.992], [-8.081, 4.486, 11.98], [-4.807, 4.496, 12.002], [-1.612, 4.603, 12.025], [-11.283, 4.595, 12.051], [-15.003, 2.766, 14.272], [-14.915, 5.397, 13.915], [-17.169, 4.121, 14.002], [-19.273, 2.742, 14.142], [-17.091, 6.694, 14.175], [-19.266, 5.457, 14.12], [-21.378, 4.132, 13.989], [-23.51, 2.774, 14.26], [-21.43, 6.698, 14.187], [-23.637, 5.405, 13.937], [-12.812, 4.04, 14.1], [-12.816, 6.767, 14.092], [-13.463, 2.808, 16.176], [-13.478, 5.392, 16.09], [-15.64, 4.144, 16.115], [-17.756, 2.824, 16.137], [-15.615, 6.647, 16.163], [-17.78, 5.382, 16.137], [-19.922, 4.111, 16.117], [-22.044, 2.832, 16.168], [-19.924, 6.687, 16.176], [-22.095, 5.365, 16.097], [-24.23, 4.125, 16.138], [-24.22, 6.659, 16.142], [-11.992, 2.802, 18.166], [-11.992, 5.4, 18.166], [-14.142, 4.101, 18.166], [-16.292, 2.802, 18.166], [-14.142, 6.698, 18.166], [-16.292, 5.4, 18.166], [-18.442, 4.101, 18.166], [-20.592, 2.802, 18.166], [-18.442, 6.698, 18.166], [-20.592, 5.4, 18.166], [-22.742, 4.101, 18.166], [-22.742, 6.698, 18.166], [-14.859, 2.802, 20.222], [-14.859, 5.4, 20.222], [-17.009, 4.101, 20.222], [-19.159, 2.802, 20.222], [-17.009, 6.698, 20.222], [-19.159, 5.4, 20.222], [-21.309, 4.101, 20.222], [-23.459, 2.802, 20.222], [-21.309, 6.698, 20.222], [-23.459, 5.4, 20.222], [-12.709, 4.101, 20.222], [-12.709, 6.698, 20.222]]}, "run_times": ["search of a film's placings with PET-MAD (96 atoms): 67 s on 16 vCPUs (AMD EPYC).", "r²SCAN+rVV10 relaxation of a slab, 5 runs (48 to 96 atoms): 40 to 128 s each on 16 vCPUs (AMD EPYC).", "r²SCAN+rVV10 levels of a slab (96 atoms): 58 s on 16 vCPUs (AMD EPYC)."]}